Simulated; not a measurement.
{"formula": "YAg2BiSe4", "space_group": "P2/m", "property": "refractive index and optical absorption", "method": {"name": "r²SCAN by independent particles, moved to HSE06's gap, without excitons, local fields, phonons or spin–orbit coupling", "program": "dft", "known_error": "In our tests on 54 crystals with direct gaps over 1.2 eV, it missed the refractive index measured below the gap by 3% on average, while Abbe numbers were about a quarter too high, and absorption near the edge was often only half the measured."}, "notes": ["If p, d or f levels of Bi form a band edge, spin–orbit coupling mixes them, which can brighten a weak or forbidden transition, though not one that parity forbids, and can shrink the spread between polarisations.", "The onsets share the error of HSE06's gap. In our tests on 56 compounds of Tl, Pb or Bi, HSE06 without spin–orbit coupling missed the measured gap by 0.5 eV on average, and was usually too wide.", "Coordinates of k are in the reciprocal axes of the conventional cell.", "The remaining notes are on the crystal's structure and ground state.", "r²SCAN puts Cu's and Ag's filled d levels too high, so such a compound's gap is typically 0.6 to 1.1 eV too narrow, and can close.", "With spin–orbit coupling a gap in r²SCAN is usually too narrow, so it needn't be nearer the real one than the gap without."], "caution": "Some of these results are doubtful; see the notes after them.", "structure": {"cell": {"a": 6.96, "b": 4.157, "c": 7.239, "beta": 110.48}, "sites": [["Ag", "1a", 0, 0, 0], ["Ag", "1f", 0, 0.5, 0.5], ["Y", "1e", 0.5, 0.5, 0], ["Bi", "1g", 0.5, 0, 0.5], ["Se", "2m", 0.2512, 0, 0.7543], ["Se", "2n", 0.2436, 0.5, 0.2412]], "relaxed_in": "r²SCAN", "starting_structure": "a calculated one from the Alexandria database"}, "values": {"refractive_index_at_long_wavelengths": 3.43, "electronic_permittivity": 11.8, "refractive_index_at_589_nm": 4.49, "refractive_index_at_589_nm_by_polarisation": {"along a": 4.19, "along b": 4.57, "perpendicular to the ab plane": 4.7}, "birefringence_at_long_wavelengths": 0.197, "birefringence_at_589_nm": 0.509, "abbe_number": null, "onset_of_direct_absorption_at_1_per_μm_eV": 1.8, "onset_above_band_gap_eV": 0.89, "onset_of_direct_absorption_at_10_per_μm_eV": 2.29, "direct_absorption_at_589_nm_per_μm": 3.6, "efficiency_of_an_ideal_solar_cell_0.5_μm_thick_by_direct_absorption_percent": 11.6}, "ground_state": {"method": "r²SCAN", "program": "dft", "energy_above_hull_meV_per_atom": 25, "magnetic_order": "none"}, "notes_on_the_results": {"notes": ["Every transition is moved up by 0.38 eV, which makes the least direct gap 1.53 eV, as in HSE06. The band gap in HSE06 is 0.91 eV, and without phonons nothing is absorbed between the two.", "The transition across r²SCAN's least direct gap, at the zone-boundary point k = (0, 0, 0.5), is weak: its Kane energy 2|p|²/m is 0.93 eV, as a mean over polarisations. The first transition at that point whose mean Kane energy is 1 eV or more lies 0.62 eV higher.", "Some polarisation reaches 1 per μm at 1.66 eV, and at 1.84 eV all of them do, a spread of 0.18 eV. The first polarisation lies at 31° from a and the last at 33° from c, 71° apart.", "Up to 9 eV, the mean ε₂, smoothed, has peaks of 22 at 3.0 eV and 9.1 at 5.7 eV.", "Light of 589 nm lies above the direct gap, so the index there is the real part of a complex one, which we haven't tested and which can change fast with the wavelength. The mean index rises by 1.0599 from 656 to 486 nm, for an Abbe number of 3.3, which doesn't count, since the crystal absorbs at or near those wavelengths.", "Sunlight (AM1.5G) offers 52.1 mA/cm² above the band gap of 0.91 eV, of which a film 500 nm thick on a mirror, with no reflection at its front, absorbs 20.9 by direct transitions. With only the radiative loss of a perfect absorber with that gap, a film's efficiency would be 11.6%. With so indirect a gap a real film also absorbs with a phonon's help, as silicon does, and could be far more efficient.", "Spin–orbit coupling, which is left out, narrows the least direct gap by 0.26 eV, and may move the onsets by as much. The absorption at 589 nm could then be much stronger."]}, "run_times": {"this_property": ["HSE06 single point with band energies (8 atoms, 80 k-points, bands at 5 k-points): 35 s on 16 vCPUs (AMD EPYC).", "HSE06 single point (8 atoms, 80 k-points): 52 s on 16 vCPUs (AMD EPYC).", "r²SCAN single point with independent-particle optics, 2 runs (8 atoms, 168 k-points): 28 s (1 k-point for the optics, 18 empty bands) and 12 min (42 empty bands) on 4 vCPUs (AMD EPYC).", "Together these used 72 vCPU-minutes."]}}